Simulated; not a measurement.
{"formula": "C10H13Cl3S2Se", "space_group": "P-1", "property": "band gap", "method": {"name": "HSE06, without phonons or spin–orbit coupling, but for the values that name the coupling", "program": "dft", "known_error": ""}, "notes": ["Coordinates of k are in the reciprocal axes of the conventional cell."], "structure": {"cell": {"a": 7.552, "b": 9.14, "c": 10.848, "alpha": 95.3, "beta": 96.45, "gamma": 106.57}, "sites": [["C", "2i", 0.009, 0.1147, 0.1655], ["C", "2i", 0.0915, 0.7327, 0.0276], ["C", "2i", 0.0827, 0.0394, 0.2682], ["C", "2i", 0.0831, 0.3285, 0.0447], ["C", "2i", 0.1313, 0.2519, 0.1421], ["C", "2i", 0.1655, 0.9466, 0.907], ["C", "2i", 0.1869, 0.2876, 0.458], ["C", "2i", 0.2148, 0.8691, 0.0035], ["C", "2i", 0.3013, 0.6325, 0.7463], ["C", "2i", 0.3169, 0.3046, 0.224], ["H", "2i", 0.0127, 0.9962, 0.6642], ["H", "2i", 0.0609, 0.3043, 0.4102], ["H", "2i", 0.128, 0.9417, 0.2341], ["H", "2i", 0.1317, 0.6745, 0.1037], ["H", "2i", 0.1567, 0.2204, 0.535], ["H", "2i", 0.1811, 0.4336, 0.0259], ["H", "2i", 0.1809, 0.6437, 0.7886], ["H", "2i", 0.2613, 0.0527, 0.8881], ["H", "2i", 0.2912, 0.3979, 0.4921], ["H", "2i", 0.2902, 0.5108, 0.7265], ["H", "2i", 0.3064, 0.6882, 0.6613], ["H", "2i", 0.3505, 0.9155, 0.0608], ["H", "2i", 0.3563, 0.4246, 0.2671], ["Se", "2i", 0.4037, 0.8126, 0.3761], ["S", "2i", 0.2892, 0.1834, 0.3528], ["S", "2i", 0.4964, 0.2716, 0.1393], ["Cl", "2i", 0.1226, 0.6214, 0.3446], ["Cl", "2i", 0.2839, 0.954, 0.5629], ["Cl", "2i", 0.4748, 0.2923, 0.7822]], "relaxed_in": "r²SCAN+rVV10", "starting_structure": "a measured one from the Crystallography Open Database"}, "values": {"band_gap_eV": 3.52, "gap_type": "direct", "valence_top_at": "zone-boundary point k = (0.5, 0, −0.5)", "conduction_bottom_at": "zone-boundary point k = (0.5, 0, −0.5)", "least_direct_gap_eV": 3.52, "band_gap_with_spin_orbit_eV": 3.45}, "ground_state": {"method": "r²SCAN+rVV10", "program": "dft", "energy_above_hull_meV_per_atom": 103, "band_gap_eV": 2.6, "magnetic_order": "none"}, "notes_on_the_results": {"notes": ["The gap with spin–orbit coupling is HSE06's, less the 0.07 eV that the coupling takes from the gap in r²SCAN on this structure."]}, "run_times": {"this_property": ["HSE06 single point with band energies (58 atoms, 18 k-points, bands at 6 k-points): 38 s on 32 vCPUs (Intel Xeon).", "r²SCAN single point, 2 runs (58 atoms): 6 s (18 k-points) and 17 s (60 k-points) on 16 vCPUs (AMD EPYC).", "r²SCAN single point with band energies, 2 runs (58 atoms, 18 k-points): 17 s (bands at 66 k-points) and 46 s (bands at 47 k-points) on 16 vCPUs.", "r²SCAN+SOC single point with band energies (58 atoms, 18 k-points, with a search for the band edges over many further k-points): 34 s on 16 vCPUs (AMD EPYC).", "Together these used 52 vCPU-minutes.", "Of these, the runs added for a study of the band edges with spin–orbit coupling (methods run: r²SCAN, r²SCAN+SOC) used 32 vCPU-minutes.", "A calculation may also rest on runs that weren't added for it."]}}